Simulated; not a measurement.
{"formula": "KTlGa2Cl8", "space_group": "R-3", "property": "effective masses", "method": {"name": "r²SCAN+rVV10 without spin–orbit coupling or phonons, as the bare bands' conductivity masses, averaged over each edge's carriers at 300 K", "program": "The DFT code and BoltzTraP2 26.3.1"}, "notes": ["A carrier's mass is the harmonic mean over directions.", "The distance to the next band is the least at one k-point, among the states within 0.1 eV of the edge.", "Spin–orbit coupling on its heavy atoms can change the masses markedly.", "Coordinates of k are in the reciprocal axes of the conventional cell.", "The remaining notes are on the crystal's structure and ground state.", "Without spin–orbit coupling, the gap in r²SCAN+rVV10 of a halide of Tl or Pb is typically about 10% too narrow.", "With spin–orbit coupling a gap in r²SCAN+rVV10 is usually too narrow, so it needn't be nearer the real one than the gap without."], "caution": "Some of these results are doubtful; see the notes after them.", "values": {"electron_mass_mₑ": 1.0, "electron_masses_by_direction_mₑ": {"in the ab plane": 0.81, "along c": 2.2}, "electron_density_of_states_mass_mₑ": 1.2, "effective_density_of_conduction_states_at_300_K_per_cm3": 3.2e+19, "conduction_bottom_at": "Γ", "distance_to_the_next_conduction_band_eV": 0.35, "hole_mass_mₑ": 12, "hole_masses_by_direction_mₑ": {"in the ab plane": 18, "along c": 7.8}, "hole_density_of_states_mass_mₑ": 19, "effective_density_of_valence_states_at_300_K_per_cm3": 2.1e+21, "valence_top_at": "near k = (0.52, −0.38, 0.83)", "distance_to_the_next_valence_band_eV": 0.0}, "structure": {"cell": {"a": 6.613, "c": 26.874}, "sites": [["K", "3a", 0, 0, 0], ["Tl", "3b", 0, 0, 0.5], ["Ga", "6c", 0, 0, 0.2409], ["Cl", "6c", 0, 0, 0.1601], ["Cl", "18f", -0.0056, 0.3945, 0.935]], "relaxed_in": "r²SCAN+rVV10", "starting_structure": "a calculated one from the Alexandria database"}, "ground_state": {"method": "r²SCAN+rVV10", "program": "dft", "energy_above_hull_meV_per_atom": 7, "magnetic_order": "none"}, "notes_on_the_results": {"notes": ["With spin–orbit coupling the conduction bottom is at the zone-boundary point k = (0, 0, 1.5), so the electrons' masses may differ from these."], "on_the_method": {"known_error": "We have no test on bands as narrow as its holes', whose masses depend strongly on the functional, and whose real carriers often hop as small polarons."}}, "run_times": {"this_property": ["r²SCAN+rVV10 single point with band energies, 5 runs (12 atoms, 32 k-points): from 4 s (bands at 35 k-points) to 29 s (bands at 320 k-points) on 16 vCPUs, summing to 70 s.", "r²SCAN+rVV10 single point with band energies (12 atoms, 32 k-points, bands at 1 k-point): 8 s on 4 vCPUs (Intel Xeon).", "BoltzTraP2, band interpolation and Boltzmann transport (12 atoms, 11 bands, 524 irreducible k-points): 6 s on 4 vCPUs (AMD EPYC).", "Together these used 20 vCPU-minutes."]}}